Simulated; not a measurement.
{"formula": "K4VF6", "space_group": "R-3c", "property": "a calculation that gave no result", "of": {"calculation": "magnetocrystalline anisotropy", "settings": {"functional": "r2SCAN", "self-consistent": false}}, "method": {"name": "magnetocrystalline anisotropy, for the crystal as relaxed in r²SCAN+U (U = 1 eV on V)", "program": "dft"}, "notes": ["The remaining notes are on the crystal's structure and ground state.", "In our tests on five chlorides and bromides, the gap in r²SCAN with a U was up to 1.5 eV too narrow. We have tested no fluoride, whose gap may be several eV too narrow.", "r²SCAN+U can choose the wrong magnetic order, or give one to a crystal that really has none."], "caution": "The crystal's structure or ground state is in some doubt; see the notes after the results.", "structure": {"cell": {"a": 10.059, "c": 12.583}, "sites": [["K", "6a", 0, 0, 0.25], ["K", "18e", 0.3649, 0, 0.25], ["V", "6b", 0, 0, 0], ["F", "36f", 0.0243, 0.1804, 0.4032]], "relaxed_in": "r²SCAN+U (U = 1 eV on V)", "starting_structure": "a calculated one from the Alexandria database"}, "ground_state": {"method": "r²SCAN+U", "program": "dft", "energy_above_hull_meV_per_atom": 6, "magnetic_order": "antiferromagnetic", "kind_of_order_is_decided_in_this_method": false}, "notes_on_the_results": {"notes": ["The anisotropy is not settled, since the spins' response to spin–orbit coupling comes out unstable in second variation. Self-consistent runs, which don't need that response, weren't made. An unstable response may be the method's fault, or the calculated collinear order may be no minimum.", "The remaining notes are on the crystal's structure and ground state.", "The magnetic order is undecided, since the lowest states are too close to rank with confidence.", "The gap depends on the order: in r²SCAN+U and on the same k-points, another state, with a net moment of 3.0 μB per formula unit, has a gap that is 0.07 eV narrower."]}, "run_times": {"this_calculation": ["r²SCAN single point with force-theorem magnetic anisotropy, stopped by an error, 3 runs (22 atoms, 32 k-points, spin-polarised): 29 to 45 s each on 16 vCPUs (Intel Xeon), summing to 1.8 min.", "r²SCAN single point (22 atoms, 32 k-points, spin-polarised): 54 s on 4 vCPUs (Intel Xeon).", "pymatgen, Ewald sums of magnetic dipoles: 2 s on 4 vCPUs (AMD EPYC).", "Together these used 33 vCPU-minutes."]}}